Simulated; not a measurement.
{"formula": "Ba2SrPt4Sn3", "space_group": "P-4m2", "property": "plasma frequency and Fermi velocity", "method": {"name": "r²SCAN", "program": "The DFT code and BoltzTraP2 26.3.1", "known_error": "In our tests on 28 metals, its plasma frequencies missed the measured ones by 13% in the median and were mostly too high, most of all in the magnets Fe and FeSn, at 1.7 and 2.6 times the measured."}, "notes": ["BoltzTraP2 interpolated the bands from 216 irreducible k-points. The sums over the Fermi surface are at 300 K, without spin–orbit coupling. The plasma frequency is Drude's, unscreened. All electrons are taken to have one mean free path λ, which isn't calculated. Correlations that make electrons heavier are left out."], "structure": {"cell": {"a": 4.794, "c": 11.172}, "sites": [["Ba", "2g", 0, 0.5, 0.2675], ["Sr", "1a", 0, 0, 0], ["Pt", "1c", 0.5, 0.5, 0.5], ["Pt", "1d", 0, 0, 0.5], ["Pt", "2g", 0, 0.5, 0.8518], ["Sn", "1b", 0.5, 0.5, 0], ["Sn", "2g", 0, 0.5, 0.6125]], "relaxed_in": "r²SCAN", "starting_structure": "a calculated one from the Alexandria database"}, "values": {"plasma_frequency_eV": 3.15, "rms_fermi_velocity_1e5_m_per_s": 4.45, "resistivity_times_mean_free_path_1e-16_ohm_m2": 23.3, "lowest_plasma_frequency_eV": 2.47, "highest_plasma_frequency_eV": 3.45, "resistivity_times_mean_free_path_along_best_axis_1e-16_ohm_m2": 20.0, "resistivity_times_mean_free_path_along_worst_axis_1e-16_ohm_m2": 34.6}, "ground_state": {"method": "r²SCAN", "program": "dft", "energy_above_hull_meV_per_atom": 94, "magnetic_order": "none"}, "notes_on_the_results": {"notes": ["The plasma frequency is 3.45 eV in the ab plane and 2.47 along c, with a root mean square of 3.15. On their own k-mesh, these sums have 0.49 states per eV and atom at the Fermi level.", "The resistivity times λ is 20.0 × 10⁻¹⁶ Ω m² in the ab plane and 34.6 along c, with a harmonic mean of 23.3."]}, "run_times": {"this_property": ["r²SCAN single point with band energies (10 atoms, 192 k-points, bands at 40 k-points): 34 s on 4 vCPUs (AMD EPYC).", "r²SCAN single point with band energies, 4 runs (10 atoms, 192 k-points): from 14 s (bands at 92 k-points) to 39 s (bands at 320 k-points) on 16 vCPUs (AMD EPYC), summing to 1.7 min.", "BoltzTraP2, band interpolation and Boltzmann transport, 3 runs (10 atoms, 7 bands): from 4 s (40 irreducible k-points) to 6 s (216 irreducible k-points) on 4 vCPUs (Intel Xeon), summing to 14 s.", "Together these used 31 vCPU-minutes."]}}